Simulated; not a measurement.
{"formula": "Y2CoTiO6", "space_group": "P2_1/c", "property": "infrared spectrum", "method": {"name": "r²SCAN+U (U = 2.3 eV on Co and 1.4 eV on Ti), from the harmonic vibrations at Γ and the Born charges, with those charges from Berry phases, and with the electronic permittivity in HSE06", "program": "dft", "known_error": "In our tests of r²SCAN on 200 measured infrared and Raman lines of 41 crystals, half of the frequencies were within 1.6% and nine in ten within 7%, soft ones worst, but no intensity was compared with a measurement; none of those tests was on a magnet."}, "notes": ["In our tests HSE06's electronic permittivity was 5% below the measured one in MnO, and 7 to 25% below PBEsol+U's in four oxides.", "By symmetry, the optical modes are 12Ag + 12Bg, seen in Raman spectra alone; and 17Au + 16Bu, seen in infrared spectra alone.", "Only a few kinds of bond are examined in naming a mode's motion, so it may also stretch others.", "The lines are at their harmonic, transverse frequencies. Stability away from Γ wasn't calculated. Intensities are areas, averaged over directions and for a mole of the formula as it's written. A relative one has the largest as 100, and is null where symmetry forbids the line. Brackets give the direction of the field that is absorbed. Only the main shares of the kinetic energy are given.", "The remaining notes are on the crystal's structure and ground state.", "In our tests on oxides, the gap in r²SCAN with a U missed measured ones by 0.5 eV on average, and was about as often too wide as too narrow.", "r²SCAN+U can choose the wrong magnetic order, or give one to a crystal that really has none."], "values": {"infrared_active_lines": 33, "strongest_line_cm-1": 361, "its_intensity_km_per_mol": 1456, "total_intensity_km_per_mol": 11092, "highest_polar_longitudinal_frequency_cm-1": 716, "lines": [{"frequency_cm-1": 94, "symmetry": "Au (∥ b)", "relative_intensity": 0, "raman_active": false, "kinetic_energy": "Y 63%, O 20%"}, {"frequency_cm-1": 122, "symmetry": "Au (∥ b)", "relative_intensity": 0, "raman_active": false, "kinetic_energy": "Y 74%"}, {"frequency_cm-1": 136, "symmetry": "Bu (⊥ b)", "relative_intensity": 4, "raman_active": false, "kinetic_energy": "Y 70%, Ti 17%"}, {"frequency_cm-1": 136, "symmetry": "Bg", "relative_intensity": null, "raman_active": true, "kinetic_energy": "Y 83%, O 17%"}, {"frequency_cm-1": 146, "symmetry": "Ag", "relative_intensity": null, "raman_active": true, "kinetic_energy": "Y 89%"}, {"frequency_cm-1": 157, "symmetry": "Ag", "relative_intensity": null, "raman_active": true, "kinetic_energy": "Y 93%"}, {"frequency_cm-1": 158, "symmetry": "Bu (⊥ b)", "relative_intensity": 19, "raman_active": false, "kinetic_energy": "Co 40%, O 36%, Ti 19%"}, {"frequency_cm-1": 164, "symmetry": "Au (∥ b)", "relative_intensity": 0, "raman_active": false, "kinetic_energy": "Co 59%, Y 17%"}, {"frequency_cm-1": 170, "symmetry": "Bu (⊥ b)", "relative_intensity": 18, "raman_active": false, "kinetic_energy": "Co 38%, Y 37%, O 18%"}, {"frequency_cm-1": 171, "symmetry": "Ag", "relative_intensity": null, "raman_active": true, "kinetic_energy": "Y 72%, O 28%"}, {"frequency_cm-1": 172, "symmetry": "Bg", "relative_intensity": null, "raman_active": true, "kinetic_energy": "Y 73%, O 27%"}, {"frequency_cm-1": 191, "symmetry": "Au (∥ b)", "relative_intensity": 2, "raman_active": false, "kinetic_energy": "Co 68%"}, {"frequency_cm-1": 193, "symmetry": "Bu (⊥ b)", "relative_intensity": 30, "raman_active": false, "kinetic_energy": "Y 42%, Co 31%, O 23%"}, {"frequency_cm-1": 215, "symmetry": "Au (∥ b)", "relative_intensity": 4, "raman_active": false, "kinetic_energy": "Co 48%, Y 35%"}, {"frequency_cm-1": 215, "symmetry": "Bg", "relative_intensity": null, "raman_active": true, "kinetic_energy": "Y 93%"}, {"frequency_cm-1": 231, "symmetry": "Au (∥ b)", "relative_intensity": 35, "raman_active": false, "kinetic_energy": "O 58%, Co 22%"}, {"frequency_cm-1": 246, "symmetry": "Au (∥ b)", "relative_intensity": 21, "raman_active": false, "kinetic_energy": "O 62%, Ti 22%"}, {"frequency_cm-1": 250, "symmetry": "Bu (⊥ b)", "relative_intensity": 72, "raman_active": false, "kinetic_energy": "O 49%, Co 47%"}, {"frequency_cm-1": 256, "symmetry": "Bu (⊥ b)", "relative_intensity": 34, "raman_active": false, "kinetic_energy": "Co 66%, O 25%"}, {"frequency_cm-1": 259, "symmetry": "Bg", "relative_intensity": null, "raman_active": true, "kinetic_energy": "O 73%, Y 27%"}, {"frequency_cm-1": 270, "symmetry": "Ag", "relative_intensity": null, "raman_active": true, "kinetic_energy": "O 71%, Y 29%"}, {"frequency_cm-1": 285, "symmetry": "Bu (⊥ b)", "relative_intensity": 0, "raman_active": false, "kinetic_energy": "Ti 35%, O 30%, Co 18%"}, {"frequency_cm-1": 292, "symmetry": "Au (∥ b)", "relative_intensity": 52, "raman_active": false, "kinetic_energy": "Co 36%, O 34%, Ti 21%"}, {"frequency_cm-1": 302, "symmetry": "Bg", "relative_intensity": null, "raman_active": true, "kinetic_energy": "O 93%"}, {"frequency_cm-1": 305, "symmetry": "Ag", "relative_intensity": null, "raman_active": true, "kinetic_energy": "O 89%"}, {"frequency_cm-1": 311, "symmetry": "Au (∥ b)", "relative_intensity": 2, "raman_active": false, "kinetic_energy": "O 74%"}, {"frequency_cm-1": 327, "symmetry": "Bg", "relative_intensity": null, "raman_active": true, "kinetic_energy": "O 93%"}, {"frequency_cm-1": 339, "symmetry": "Bu (⊥ b)", "relative_intensity": 13, "raman_active": false, "kinetic_energy": "O 62%, Ti 28%"}, {"frequency_cm-1": 340, "symmetry": "Au (∥ b)", "relative_intensity": 13, "raman_active": false, "kinetic_energy": "O 72%"}, {"frequency_cm-1": 348, "symmetry": "Ag", "relative_intensity": null, "raman_active": true, "kinetic_energy": "O 98%"}, {"frequency_cm-1": 351, "symmetry": "Bu (⊥ b)", "relative_intensity": 37, "raman_active": false, "kinetic_energy": "O 59%, Ti 30%"}, {"frequency_cm-1": 361, "symmetry": "Bu (⊥ b)", "relative_intensity": 100, "raman_active": false, "kinetic_energy": "O 66%, Ti 30%", "motion": "stretches Ti–O"}, {"frequency_cm-1": 368, "symmetry": "Au (∥ b)", "relative_intensity": 49, "raman_active": false, "kinetic_energy": "Ti 56%, O 39%"}, {"frequency_cm-1": 389, "symmetry": "Au (∥ b)", "relative_intensity": 21, "raman_active": false, "kinetic_energy": "O 57%, Ti 29%"}, {"frequency_cm-1": 401, "symmetry": "Bg", "relative_intensity": null, "raman_active": true, "kinetic_energy": "O 97%"}, {"frequency_cm-1": 401, "symmetry": "Bu (⊥ b)", "relative_intensity": 68, "raman_active": false, "kinetic_energy": "O 42%, Ti 41%"}, {"frequency_cm-1": 411, "symmetry": "Bu (⊥ b)", "relative_intensity": 29, "raman_active": false, "kinetic_energy": "O 62%, Ti 29%"}, {"frequency_cm-1": 416, "symmetry": "Ag", "relative_intensity": null, "raman_active": true, "kinetic_energy": "O 99%"}, {"frequency_cm-1": 436, "symmetry": "Ag", "relative_intensity": null, "raman_active": true, "kinetic_energy": "O 97%"}, {"frequency_cm-1": 441, "symmetry": "Au (∥ b)", "relative_intensity": 60, "raman_active": false, "kinetic_energy": "O 65%, Ti 28%", "motion": "stretches Ti–O"}, {"frequency_cm-1": 450, "symmetry": "Bg", "relative_intensity": null, "raman_active": true, "kinetic_energy": "O 99%"}, {"frequency_cm-1": 457, "symmetry": "Ag", "relative_intensity": null, "raman_active": true, "kinetic_energy": "O 100%"}, {"frequency_cm-1": 472, "symmetry": "Au (∥ b)", "relative_intensity": 0, "raman_active": false, "kinetic_energy": "O 97%"}, {"frequency_cm-1": 481, "symmetry": "Ag", "relative_intensity": null, "raman_active": true, "kinetic_energy": "O 100%"}, {"frequency_cm-1": 490, "symmetry": "Bu (⊥ b)", "relative_intensity": 6, "raman_active": false, "kinetic_energy": "O 86%", "motion": "stretches Ti–O"}, {"frequency_cm-1": 498, "symmetry": "Bg", "relative_intensity": null, "raman_active": true, "kinetic_energy": "O 99%"}, {"frequency_cm-1": 501, "symmetry": "Ag", "relative_intensity": null, "raman_active": true, "kinetic_energy": "O 100%"}, {"frequency_cm-1": 517, "symmetry": "Au (∥ b)", "relative_intensity": 4, "raman_active": false, "kinetic_energy": "O 94%", "motion": "stretches Ti–O"}, {"frequency_cm-1": 517, "symmetry": "Bu (⊥ b)", "relative_intensity": 21, "raman_active": false, "kinetic_energy": "O 95%", "motion": "stretches Ti–O"}, {"frequency_cm-1": 520, "symmetry": "Bu (⊥ b)", "relative_intensity": 14, "raman_active": false, "kinetic_energy": "O 99%"}, {"frequency_cm-1": 527, "symmetry": "Au (∥ b)", "relative_intensity": 8, "raman_active": false, "kinetic_energy": "O 95%", "motion": "stretches Ti–O"}, {"frequency_cm-1": 551, "symmetry": "Bg", "relative_intensity": null, "raman_active": true, "kinetic_energy": "O 100%"}, {"frequency_cm-1": 551, "symmetry": "Bu (⊥ b)", "relative_intensity": 24, "raman_active": false, "kinetic_energy": "O 92%"}, {"frequency_cm-1": 573, "symmetry": "Au (∥ b)", "relative_intensity": 2, "raman_active": false, "kinetic_energy": "O 73%, Ti 24%", "motion": "stretches Ti–O"}, {"frequency_cm-1": 618, "symmetry": "Bg", "relative_intensity": null, "raman_active": true, "kinetic_energy": "O 97%", "motion": "stretches Ti–O"}, {"frequency_cm-1": 684, "symmetry": "Bg", "relative_intensity": null, "raman_active": true, "kinetic_energy": "O 99%", "motion": "stretches Ti–O"}, {"frequency_cm-1": 691, "symmetry": "Ag", "relative_intensity": null, "raman_active": true, "kinetic_energy": "O 100%", "motion": "stretches Ti–O"}]}, "structure": {"cell": {"a": 5.292, "b": 5.631, "c": 9.242, "beta": 124.21}, "sites": [["Y", "4e", 0.227, 0.0706, 0.7476], ["Co", "2a", 0, 0, 0], ["Ti", "2d", 0.5, 0, 0.5], ["O", "4e", 0.1445, 0.1858, 0.4445], ["O", "4e", 0.2549, 0.7065, 0.4353], ["O", "4e", 0.3766, 0.046, 0.2582]], "relaxed_in": "r²SCAN+U (U = 2.3 eV on Co and 1.4 eV on Ti)", "starting_structure": "a calculated one from the Alexandria database"}, "ground_state": {"method": "r²SCAN+U", "program": "dft", "energy_above_hull_meV_per_atom": 0, "magnetic_order": "antiferromagnetic"}, "notes_on_the_results": {"notes": ["The Born charges, as means over directions and each element's atoms, are 3.88 for Y, 2.32 for Co, 5.50 for Ti and −2.60 for O. A line's dipole needn't follow from the mean Born charges, since their principal values run from −3.81 to −1.77 for O."]}, "run_times": {"this_property": ["r²SCAN+U finite-difference Γ-point phonons with their ground state (40 atoms, 24 k-points, spin-polarised): 30 min on 16 vCPUs (AMD EPYC).", "r²SCAN+U single point with Berry-phase polarisation, 31 runs (40 atoms, 36 k-points, spin-polarised): 31 s to 1.8 min each on 16 vCPUs, summing to 37 min.", "HSE06 single point (40 atoms, 9 k-points, spin-polarised): 11 min on 16 vCPUs (AMD EPYC).", "HSE06 DFPT permittivity and Born charges with their ground state (40 atoms, 9 k-points, further k-points of its own for the field's response, spin-polarised): 8.3 min on 32 vCPUs (Intel Xeon).", "Together these used 25 vCPU-hours."]}}